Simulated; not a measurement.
{"formula": "C", "space_group": "Fd-3m", "property": "a dopant's or impurity's charge states, levels and formation energy", "of": {"defect": "K on C's site"}, "series": ["Guests on C's site in C (Fd-3m)", "K on C's site in different crystals"], "results": {"r²SCAN": {"method": {"name": "r²SCAN supercell at one k-point, searched from several starting structures in PBEsol, with more supplied afterwards, corrected for its size, and set against HSE06's band edges, with the energies of the states that are stable or nearly so from a larger supercell of 280 atoms", "program": "VASP 6.6.1 for the supercells and the alignment of the band edges, and our DFT code for the host's permittivities, gap in HSE06 and competing phases, with our own scripts for the search, the relaxations and the size correction", "known_error": "As it's run here, against 16 measured levels of s and p elements on a site (12 in Si or Ge), this method was 0.09 eV off on average, or 7% of the gap (34% at worst), where guessing mid-gap is 31% off. That passed our mark. It gave no value for 2 more. The tests of the method as it's run here weren't blind: the calculation, and our rules for which values count, were refined after results on those cases had been seen, though nothing was fitted to them. Formation energies were checked only for 8 interstitial 3d metals in Si, and were 0.43 eV (16%) from measured ones on average, and mostly too low.", "formation_energies": "They are VASP's, all raised by 0.06 eV, which is our DFT code's difference from it on single points at a charge of 0, each with its own elements. That is because VASP's PAW files here are lighter."}, "values": {"host_band_gap_in_HSE06_eV": 5.3, "stable_charges": [1, 0, -1, -2], "transition_levels": [{"charges": "+1/0", "above_valence_band_eV": 2.63, "below_conduction_band_eV": 2.67}, {"charges": "0/-1", "above_valence_band_eV": 3.46, "below_conduction_band_eV": 1.83}, {"charges": "-1/-2", "above_valence_band_eV": 4.38, "below_conduction_band_eV": 0.92}], "formation_energy_with_fermi_level_at_valence_band_top_eV": {"+3": 18.09, "+2": 17.29, "+1": 17.28, "0": 19.91, "-1": 23.38, "-2": 27.76, "-3": 33.74}, "formation_energy_with_fermi_level_in_mid_gap_eV": 19.91, "growth_for_these_energies": {"favours_the_defect": "most", "chemical_potentials_from_elements_at_0_K_eV": {"K": -0.47, "C": 0.12}, "in_equilibrium_with": ["solid KC₈ from the Materials Project"]}, "unpaired_electrons": {"+1": 2, "0": 1, "-1": 2, "-2": 1}, "capture_of_a_carrier": {"charge_before": 1, "captures": "electron", "zero_phonon_line_eV": 2.67, "relaxation_energy_eV": 0.12, "mean_phonon_energy_meV": 97, "huang_rhys_factor": 1.2, "classical_barrier_to_nonradiative_capture_eV": 14.11, "emission_peak_if_radiative_eV": 2.55, "emission_width_at_300_K_eV": 0.25}}, "bader_charges": {"method": "Bader's partition of r²SCAN's density in our DFT code, on VASP's structures and spins, in units of e. They are usually much smaller than formal charges.", "by_the_cell's_charge": {"+1": {"guest": 0.64, "atom_that_it_replaces": 0.0, "nearest_neighbours": [{"element": "C", "count": 4, "mean_charge": -0.14, "in_the_perfect_crystal": 0.0}]}, "0": {"guest": 0.6, "atom_that_it_replaces": 0.0, "nearest_neighbours": [{"element": "C", "count": 4, "mean_charge": -0.16, "in_the_perfect_crystal": 0.0}]}, "−1": {"guest": 0.56, "atom_that_it_replaces": 0.0, "nearest_neighbours": [{"element": "C", "count": 6, "mean_charge": -0.12, "in_the_perfect_crystal": 0.0}]}, "−2": {"guest": 0.52, "atom_that_it_replaces": 0.0, "nearest_neighbours": [{"element": "C", "count": 4, "mean_charge": -0.17, "in_the_perfect_crystal": 0.0}]}}}, "second_code": {"method": "Our DFT code repeated the stable states in r²SCAN as single points on VASP's structures and spins, with its own PAW files and its own energies of the elements. It then searched each for a lower electronic state, with the spin free and the atoms held. The structures, the band edges, any change in a larger supercell and any hydrogen-like estimate are taken from the first calculation, so those aren't checked.", "levels_above_valence_band": {"(+1/0)": {"VASP_eV": 2.63, "dft_eV": 2.65, "difference_as_percent_of_the_gap": 0.3}, "(0/−1)": {"VASP_eV": 3.46, "dft_eV": 3.46, "difference_as_percent_of_the_gap": -0.2}, "(−1/−2)": {"VASP_eV": 4.38, "dft_eV": 4.38, "difference_as_percent_of_the_gap": 0.0}}, "formation_energy_from_the_elements_in_mid_gap": {"VASP_eV": 19.27, "dft_eV": 19.33, "difference_as_percent": 0.3}, "search_by_charge": {"+1": "It found no state more than 0.05 eV lower.", "0": "It found no state more than 0.05 eV lower.", "−1": "It found no state more than 0.05 eV lower.", "−2": "It found no state more than 0.05 eV lower."}}}, "HSE06": {"method": {"name": "HSE06 supercell at one k-point, with the atoms relaxed from where r²SCAN left them after a search in PBEsol, and from the structures that were supplied afterwards, and corrected for its size, with r²SCAN's changes of energy in a larger supercell of 280 atoms", "program": "Our DFT code, after the semilocal runs in VASP 6.6.1, with our own scripts for the search, the relaxations and the size correction", "known_error": "As it's run here, against 18 measured levels of s and p elements on a site (13 in Si or Ge), this method was 0.08 eV off on average, or 9% of the gap (36% at worst), and mostly too high, where guessing mid-gap is 32% off. That passed our mark. The tests of the method as it's run here weren't blind: the calculation, and our rules for which values count, were refined after results on those cases had been seen, though nothing was fitted to them."}, "values": {"host_band_gap_eV": 5.3, "stable_charges": [1, 0, -1, -2], "transition_levels": [{"charges": "+1/0", "above_valence_band_eV": 2.53, "below_conduction_band_eV": 2.76}, {"charges": "0/-1", "above_valence_band_eV": 3.29, "below_conduction_band_eV": 2.0}, {"charges": "-1/-2", "above_valence_band_eV": 4.41, "below_conduction_band_eV": 0.89}], "capture_of_a_carrier": {"charge_before": 1, "captures": "electron", "zero_phonon_line_eV": 2.76, "relaxation_energy_eV": 0.04, "mean_phonon_energy_meV": null, "huang_rhys_factor": null, "classical_barrier_to_nonradiative_capture_eV": null, "emission_peak_if_radiative_eV": 2.72, "emission_width_at_300_K_eV": 0.11}}}, "DD-RSH-CAM": {"method": {"name": "DD-RSH-CAM supercell at one k-point, with the atoms relaxed from where r²SCAN left them after a search in PBEsol, and also from where the other hybrid did, and from the structures that were supplied afterwards, and corrected for its size, with r²SCAN's changes of energy in a larger supercell of 280 atoms", "program": "Our DFT code, after the semilocal runs in VASP 6.6.1, with our own scripts for the search, the relaxations and the size correction", "known_error": "As it's run here, against 16 measured levels of s and p elements on a site (13 in Si or Ge), this method was 0.10 eV off on average, or 10% of the gap (42% at worst), and mostly too high, where guessing mid-gap is 31% off. That passed our mark. It gave no value for 2 more. The tests of the method as it's run here weren't blind: the calculation, and our rules for which values count, were refined after results on those cases had been seen, though nothing was fitted to them."}, "values": {"host_band_gap_eV": 5.56, "stable_charges": [1, 0, -1, -2], "transition_levels": [{"charges": "+1/0", "above_valence_band_eV": 2.73, "below_conduction_band_eV": 2.83}, {"charges": "0/-1", "above_valence_band_eV": 3.59, "below_conduction_band_eV": 1.97}, {"charges": "-1/-2", "above_valence_band_eV": 4.5, "below_conduction_band_eV": 1.06}], "capture_of_a_carrier": {"charge_before": 1, "captures": "electron", "zero_phonon_line_eV": 2.83, "relaxation_energy_eV": 0.04, "mean_phonon_energy_meV": null, "huang_rhys_factor": null, "classical_barrier_to_nonradiative_capture_eV": null, "emission_peak_if_radiative_eV": 2.79, "emission_width_at_300_K_eV": 0.11}}}}, "agreement": "The functionals r²SCAN, HSE06 and DD-RSH-CAM agree that this defect can turn positive (a donor level) or negative (an acceptor level), and that it is stable at a charge of +1, 0, −1 and −2. A level counts here however deep it is, and needn't dope the crystal. Of the levels that can be compared, (0/−1) differs most: r²SCAN, HSE06 and DD-RSH-CAM put it 65%, 62% and 65% of the way up their gaps, and differ by 3% of the gap. These results aren't independent: they share the structures that were supplied, the hybrids otherwise start from r²SCAN's structures and spins, or from each other's, and try no other charge, and r²SCAN takes HSE06's band edges. At a charge of 0 their spins differ, with a net moment of 1 μB in r²SCAN, 3 μB in HSE06 and 3 μB in DD-RSH-CAM. At a charge of −1 their spins differ, with a net moment of 2 μB in r²SCAN, 0 μB in HSE06 and 2 μB in DD-RSH-CAM.", "formation_energy_from_the_elements_in_mid_gap": {"about": "The guest comes from its element at 0 K, and any atom that it replaces returns to its own, so no compound limits their chemical potentials. The Fermi level is in the middle of HSE06's gap, and each method has its own lowest charge there. The elements have r²SCAN's structures and magnetic orders in each method, but for weak moments and moves worth under 0.05 eV, and any change that r²SCAN found in a larger supercell is added in each. Unless it's noted otherwise, the r²SCAN and rev-vdW-DF2 values are VASP's, shifted by our DFT code's difference from it on single points in r²SCAN. The HSE06 value comes from the same code and supercells as its levels, with no dispersion forces. The rev-vdW-DF2 value comes from single points in VASP on r²SCAN's structures and spins, at each charge within 0.5 eV of the lowest in r²SCAN. HSE06's and rev-vdW-DF2's formation energies haven't been checked against measurements.", "r²SCAN": {"program": "VASP, shifted towards our DFT code", "charge": 0, "energy_eV": 19.33}, "HSE06": {"program": "our DFT code", "charge": 0, "energy_eV": 19.86, "by_charge_with_fermi_level_at_valence_band_top_eV": {"+1": 17.33, "0": 19.86, "−1": 23.16, "−2": 27.57}}, "rev-vdW-DF2": {"program": "VASP, shifted towards our DFT code", "charge": 0, "energy_eV": 19.08}, "agreement": {"on_the_sign": "they agree", "spread_eV": 0.78, "spread_as_percent_of_the_mean_size": 4}}, "explaining_quantities": {"about": "These are for the first supercell, and the charges that came out stable, except those whose energy is only an estimate. Each functional relaxes from the last one's structure, and stops once it's predicted to gain under 8 meV more (16 in r²SCAN, after its first step), so distances may be a few hundredths of an Å off its own minimum, or still the last one's. One k-point can split bonds that should be equal, by as much as 6% for a soft centre in a narrow gap, and so a splitting of that size doesn't show a real distortion. A guest's move off its site may be false too. Orbitals are Kohn–Sham ones at the supercell's one k-point, which misses the band edges, and count from that functional's own valence-band top with no correction for the cell's charge, so they aren't transition levels. The nearest atoms needn't all be bonded.", "host_band_edges_on_r²SCAN's_structure_with_the_mean_potentials_aligned": {"r²SCAN": {"valence_band_top_eV": 0.0, "conduction_band_bottom_eV": 4.33}, "HSE06": {"valence_band_top_eV": -0.6, "conduction_band_bottom_eV": 4.7}}, "host_static_permittivity_in_r²SCAN_principal_values": [5.8, 5.8, 5.8], "r²SCAN": {"moments_and_shares": "within VASP's atomic spheres", "nearest_atoms_of_the_replaced_atom_Å": {"C": [1.54, 1.54, 1.54, 1.54]}, "by_charge": {"+1": {"nearest_atoms_Å": {"C": [1.99, 2.0, 2.01, 2.02]}, "guest_off_its_site_Å": 0.04, "largest_move_of_a_host_atom_Å": 0.47, "the_cell's_moment_μB": 2, "moment_on_the_guest_μB": 0.43, "highest_filled_orbital": {"eV": 0.58, "percent_on_the_guest": 20}, "lowest_empty_orbital": {"eV": 2.35, "percent_on_the_guest": 35}}, "0": {"nearest_atoms_Å": {"C": [1.96, 2.0, 2.01, 2.02]}, "guest_off_its_site_Å": 0.09, "largest_move_of_a_host_atom_Å": 0.5, "the_cell's_moment_μB": 1, "moment_on_the_guest_μB": 0.22, "highest_filled_orbital": {"eV": 2.24, "percent_on_the_guest": 33}, "lowest_empty_orbital": {"eV": 2.92, "percent_on_the_guest": 30}}, "-1": {"nearest_atoms_Å": {"C": [1.94, 1.95, 1.98, 2.08, 2.36, 2.37, 2.4]}, "guest_off_its_site_Å": 0.26, "largest_move_of_a_host_atom_Å": 0.5, "the_cell's_moment_μB": 2, "moment_on_the_guest_μB": 0.44, "highest_filled_orbital": {"eV": 2.57, "percent_on_the_guest": 30}, "lowest_empty_orbital": {"eV": 3.33, "percent_on_the_guest": 30}}, "-2": {"nearest_atoms_Å": {"C": [1.91, 1.91, 2.07, 2.07, 2.36, 2.36, 2.36, 2.36]}, "guest_off_its_site_Å": 0.33, "largest_move_of_a_host_atom_Å": 0.54, "the_cell's_moment_μB": 1, "moment_on_the_guest_μB": 0.18, "highest_filled_orbital": {"eV": 3.0, "percent_on_the_guest": 24}, "lowest_empty_orbital": {"eV": 4.15, "percent_on_the_guest": 25}}}}, "HSE06": {"moments_and_shares": "Hirshfeld's and Voronoi's, in our DFT code", "nearest_atoms_of_the_replaced_atom_Å": {"C": [1.54, 1.54, 1.54, 1.54]}, "by_charge": {"+1": {"nearest_atoms_Å": {"C": [1.99, 2.0, 2.02, 2.03]}, "guest_off_its_site_Å": 0.06, "largest_move_of_a_host_atom_Å": 0.5, "the_cell's_moment_μB": 2, "moment_on_the_guest_μB": 0.23, "highest_filled_orbital": {"eV": 0.65, "percent_on_the_guest": 9}, "lowest_empty_orbital": {"eV": 3.25, "percent_on_the_guest": 11}}, "0": {"nearest_atoms_Å": {"C": [1.98, 1.99, 2.02, 2.02]}, "guest_off_its_site_Å": 0.06, "largest_move_of_a_host_atom_Å": 0.49, "the_cell's_moment_μB": 3, "moment_on_the_guest_μB": 0.37, "highest_filled_orbital": {"eV": 2.51, "percent_on_the_guest": 8}, "lowest_empty_orbital": {"eV": 3.58, "percent_on_the_guest": 10}}, "-1": {"nearest_atoms_Å": {"C": [1.74, 1.75, 2.13, 2.14]}, "guest_off_its_site_Å": 0.54, "largest_move_of_a_host_atom_Å": 0.46, "the_cell's_moment_μB": 0, "highest_filled_orbital": {"eV": 2.73, "percent_on_the_guest": 9}, "lowest_empty_orbital": {"eV": 4.95, "percent_on_the_guest": 14}}, "-2": {"nearest_atoms_Å": {"C": [1.91, 1.91, 2.09, 2.09, 2.36, 2.36, 2.36, 2.36]}, "guest_off_its_site_Å": 0.35, "largest_move_of_a_host_atom_Å": 0.55, "the_cell's_moment_μB": 1, "moment_on_the_guest_μB": 0.12, "highest_filled_orbital": {"eV": 3.16, "percent_on_the_guest": 11}, "lowest_empty_orbital": {"eV": 4.96, "percent_on_the_guest": 11}}}}, "DD-RSH-CAM": {"moments_and_shares": "Hirshfeld's and Voronoi's, in our DFT code", "nearest_atoms_of_the_replaced_atom_Å": {"C": [1.54, 1.54, 1.54, 1.54]}, "by_charge": {"+1": {"nearest_atoms_Å": {"C": [1.99, 2.0, 2.02, 2.03]}, "guest_off_its_site_Å": 0.06, "largest_move_of_a_host_atom_Å": 0.5, "the_cell's_moment_μB": 2, "moment_on_the_guest_μB": 0.23, "highest_filled_orbital": {"eV": 0.61, "percent_on_the_guest": 9}, "lowest_empty_orbital": {"eV": 3.65, "percent_on_the_guest": 11}}, "0": {"nearest_atoms_Å": {"C": [1.98, 1.99, 2.02, 2.02]}, "guest_off_its_site_Å": 0.06, "largest_move_of_a_host_atom_Å": 0.49, "the_cell's_moment_μB": 3, "moment_on_the_guest_μB": 0.37, "highest_filled_orbital": {"eV": 2.51, "percent_on_the_guest": 8}, "lowest_empty_orbital": {"eV": 3.98, "percent_on_the_guest": 10}}, "-1": {"nearest_atoms_Å": {"C": [1.95, 1.95, 1.99, 2.11, 2.35, 2.35, 2.39]}, "guest_off_its_site_Å": 0.28, "largest_move_of_a_host_atom_Å": 0.51, "the_cell's_moment_μB": 2, "moment_on_the_guest_μB": 0.26, "highest_filled_orbital": {"eV": 2.77, "percent_on_the_guest": 8}, "lowest_empty_orbital": {"eV": 4.44, "percent_on_the_guest": 11}}, "-2": {"nearest_atoms_Å": {"C": [1.91, 1.91, 2.09, 2.09, 2.35, 2.35, 2.35, 2.36]}, "guest_off_its_site_Å": 0.35, "largest_move_of_a_host_atom_Å": 0.55, "the_cell's_moment_μB": 1, "moment_on_the_guest_μB": 0.12, "highest_filled_orbital": {"eV": 3.11, "percent_on_the_guest": 11}, "lowest_empty_orbital": {"eV": 5.36, "percent_on_the_guest": 10}}}}}, "structure": {"host": {"relaxed_in": "r²SCAN", "relaxed_by": "our DFT code", "origin_choice": 2, "cell": {"a": 3.56}, "sites": [["C", "8a", 0.125, 0.125, 0.125]], "starting_structure": "a measured one from the Crystallography Open Database"}, "defect_in_r²SCAN": {"supercell_vectors_Å": [[7.119, -7.119, 0.0], [7.119, 0.0, 7.119], [0.0, -7.119, 7.119]], "the_16_nearest_atoms_from_the_guest_by_charge_Å": {"+1": [["C", -1.15, -1.18, -1.12], ["C", 1.18, 1.15, -1.13], ["C", -1.14, 1.14, 1.19], ["C", 1.16, -1.16, 1.18], ["C", 0.03, 1.8, -1.78], ["C", -1.81, -0.03, -1.78], ["C", -1.8, 1.8, 0.05], ["C", -0.01, -1.83, -1.78], ["C", 1.83, 0.01, -1.78], ["C", 1.83, 1.81, 0.01], ["C", -1.81, -1.83, 0.02], ["C", 0.0, 1.8, 1.85], ["C", 1.83, -1.83, 0.05], ["C", -1.81, 0.0, 1.85], ["C", 1.82, -0.03, 1.84], ["C", 0.02, -1.83, 1.84]], "0": [["C", -1.12, -1.12, -1.14], ["C", -1.07, 1.21, 1.19], ["C", 1.2, -1.08, 1.2], ["C", 1.2, 1.21, -1.1], ["C", -1.78, -1.76, 0.01], ["C", 0.02, -1.76, -1.78], ["C", -1.78, 0.03, -1.78], ["C", 0.06, -1.75, 1.85], ["C", 1.86, -1.75, 0.06], ["C", -1.76, 0.09, 1.85], ["C", 1.86, 0.08, -1.77], ["C", -1.76, 1.87, 0.07], ["C", 0.06, 1.87, -1.77], ["C", 1.86, 0.05, 1.86], ["C", 1.86, 1.87, 0.03], ["C", 0.02, 1.88, 1.85]], "-1": [["C", -0.97, -1.05, -1.32], ["C", -0.97, 1.33, 1.05], ["C", 1.36, -1.01, 1.02], ["C", 1.25, 1.18, -1.17], ["C", -1.64, -1.69, -0.17], ["C", -1.64, 0.18, 1.7], ["C", 0.22, -1.69, 1.69], ["C", -1.63, 0.1, -1.95], ["C", -1.63, 1.95, -0.1], ["C", 0.17, -1.69, -1.95], ["C", 0.17, 1.96, 1.69], ["C", 2.0, -1.68, -0.11], ["C", 2.0, 0.12, 1.68], ["C", -2.48, -0.75, 0.75], ["C", 0.22, 1.92, -1.91], ["C", -0.69, -2.54, 0.75]], "-2": [["C", -0.82, 1.22, 1.22], ["C", -0.82, -1.22, -1.22], ["C", 1.43, 1.06, -1.06], ["C", 1.43, -1.06, 1.06], ["C", -1.48, 1.84, 0.05], ["C", -1.49, -1.84, -0.05], ["C", -1.49, 0.05, 1.84], ["C", -1.49, -0.05, -1.84], ["C", 0.38, -1.79, 1.79], ["C", 0.38, 1.79, -1.79], ["C", 0.32, -1.83, -1.83], ["C", 0.32, 1.83, 1.83], ["C", -2.32, -0.88, 0.88], ["C", -2.32, 0.88, -0.88], ["C", 2.13, 0.03, -1.79], ["C", 2.14, -0.03, 1.79]]}}}, "notes": {"on all the methods": ["Charges from +3 to −3 were calculated, in a supercell of 128 atoms whose images lie 10.1 Å apart. There, at one mean-value k-point, away from Γ, VASP relaxed 58 defect structures with PBEsol, and then, with r²SCAN, the best at each charge that the defect held. A relaxation stops, often at its first step in the second functional, once it is predicted to gain under 4 meV more in the first or 8 meV in the second (16 after its first step), and that gain is counted. One that runs out of steps may have up to 50 meV left. The size correction (after Kumagai and Oba) uses a static permittivity of 5.8. Of the structures in PBEsol, 36 began from random distortions, at charges of +2, +1, 0, −1 and −2. Where PBEsol left other forms near the best there, the lowest few were relaxed in r²SCAN too. That stage found no clearly lower state that is counted. Afterwards the best structure was relaxed again in r²SCAN with another net moment: 0 μB at −1. Such starting structures were picked by the spins that a hybrid or a second code had found in a first pass, by close d orbitals, or by the next charge's new spin. That gave no clearly lower state that is counted. With 0 μB at −1 it is lower in the first supercell but higher in the larger one, and isn't counted. After all that, two more structures were supplied, since other runs of ours suggested a lower state or a further stable charge. At +1 and 0 there were two from an earlier pass of this study, which the present one had replaced or dropped. Each was relaxed in r²SCAN in the first supercell and, if it was sound there, in the larger one, which decides. That lowered r²SCAN's own state by 0.58 eV at +1 and 0.21 eV at 0. No such find was supplied at other charges, whose changes in the larger supercell stay as they were.", "Only the nearest neighbours are listed, so longer bonds may be left out.", "Every value leaves out spin–orbit coupling, which in r²SCAN hardly changes the host's gap.", "The host was relaxed with its symmetry kept. On a coarser k-mesh that both codes took, VASP's gap with the supercell's PAW files differs from our DFT code's in HSE06 by −0.018 eV (−0.3%), and in DD-RSH-CAM by −0.009 eV (−0.2%).", "DD-RSH-CAM's share of exact exchange comes from the electronic permittivity in r²SCAN, and wasn't made self-consistent. Fitted to the screening in the random-phase approximation on r²SCAN's bands, its inverse range is 1.68 Å⁻¹.", "The search can still miss a lower structure. In 91 settled defects of a random sample, twelve further random starting structures at each charge that they held lowered the least energy at some Fermi level by over 0.1 eV in 11, in r²SCAN's first supercell. The median of those falls was 0.4 eV (17% of the gap), and the largest 1.9 eV. Counting unstable charges too, 27 of 424 states fell by over 0.1 eV. This record's values include no such further random structures.", "To scale any error here, 0.1 eV is 1.9% of this crystal's gap in HSE06. The tests and other runs of ours that the methods' notes cite mostly used earlier builds of the programs."], "on r²SCAN": ["Aligned by the mean electrostatic potential, HSE06's valence-band top lies 0.60 eV below r²SCAN's, and its conduction-band bottom 0.38 eV above r²SCAN's, whose gap is 4.33 eV with the supercell's settings. Unless it is said below, a deep level stays put while those edges move, so its depth changes by that edge's shift.", "With r²SCAN, VASP also relaxed the states that are stable or nearly so in a larger supercell, of 280 atoms whose images lie 12.8 Å apart, and corrected them likewise. That changed their energies by −0.07 eV at +2, −0.37 eV at +1, −0.34 eV at 0, −0.47 eV at −1 and −0.58 eV at −2. The results include those changes, while the structures and the relaxation that follows a capture are the first cell's. Any other charge takes the change of the nearest one that was repeated. Counting from the valence-band top, the first cell alone gave (+2/+1) at 0.30 eV; (+1/0) at 2.60 eV; (0/−1) at 3.59 eV; (−1/−2) at 4.49 eV. A still larger cell might move (0/−1), (−1/−2) and the formation energy by up to as much again, either way. For the charge −1 the larger cell seems to have fallen into a lower form. Relaxed again in r²SCAN from DD-RSH-CAM's structure, the first cell reaches a like one, 0.06 eV below its earlier state. So at that charge r²SCAN's structure, orbitals and any capture are that form's, as are any single points on it, while its energy is still the larger cell's.", "At a charge of −2, with one unpaired electron and 73% of the atoms' spin on two C and one K, it has 4 C at 1.91 to 2.07 Å, where C had 4 C at 1.54 Å, and lies 0.3 Å off the site. At a charge of −1, with two unpaired electrons and 74% of the atoms' spin on one K and three C, it has 6 C at 1.94 to 2.37 Å, where C had 6 C at 1.54 to 2.52 Å, and lies 0.3 Å off the site. At a charge of 0, with one unpaired electron and 68% of the atoms' spin on three C and one K, it has 4 C at 1.96 to 2.02 Å, where C had 4 C at 1.54 Å. At a charge of +1, with two unpaired electrons and 76% of the atoms' spin on four C and one K, it has 4 C at 1.99 to 2.02 Å, where C had 4 C at 1.54 Å.", "At a charge of +1 the defect can capture an electron from the conduction-band bottom, which frees 2.67 eV. The atoms then move, by 0.4 amu^½ Å in mass-weighted distance, and give 0.12 eV to phonons, so the emission peaks at 2.55 eV. By the forces that set off that motion, the phonons' mean energy is 97 meV, and so the Huang–Rhys factor is 1.2. That makes the band 0.25 eV wide at half its height in the cold, and 0.25 eV at 300 K. The two states' parabolas cross 14.1 eV up, which is the classical barrier to capture without light. Any error in HSE06's gap passes into these energies. Stiff modes rule the phonons' mean energy, so the Huang–Rhys factor is a lower bound. In our tests of an earlier version of this method in GaN, emission peaks were 0.15 to 0.9 eV too low, or 4 to 26% of its gap.", "The size correction reaches 3.5 eV in the first supercell, so the energy at a charge of +3, +2 and −3 is less sure. HSE06 often makes so wide a gap too narrow, by a few tenths of an eV or, in the widest, by over 2 eV, so levels may lie further from one edge or both than is given, and one just inside the true gap may be missed. The edges' error also passes into the formation energies of charged states, and of those with a shallow or localised carrier.", "The chemical potentials rest on energies at 0 K in r²SCAN, by our DFT code, of the elements, the host and any competing phases, each relaxed within its symmetry and searched for lower magnetic states in small cells. Those phases were picked from lists of known and predicted crystals by earlier calculations and learned potentials' estimates, so one may have been missed. Unmeasured cells that seem to be only the host with a little of the guest weren't counted.", "By these energies, which may misrank them, this crystal lies at least 115 meV per atom above another form of its formula. Competing phases that are at least four fifths that formula were raised by as much for that part of their atoms, or that difference would count many times over.", "Carbon's chemical potential is diamond's own, counted from graphite."], "on HSE06": ["Our DFT code then relaxed the perfect cell and eleven of the defect's structures in HSE06, on the same lattice. The perfect cell's atoms hardly moved. The valence-band top is the perfect cell's highest level, moved by HSE06's step from its k-point to the true top, and the gap of 5.3 eV is HSE06's by our DFT code.", "At each structure's end our DFT code searched for a lower electronic state, with the net spin free. The atoms were held in that search, so it can miss a state that is lower only once they have moved. At a charge of +1 the state that counts is that search's, with two unpaired electrons, and lies 0.07 eV below the state with two unpaired electrons from which the search began, which is part of its gain on relaxing. At a charge of 0 the state that counts is that search's, with three unpaired electrons, and lies 0.06 eV below the state with one unpaired electron from which the search began, which is part of its gain on relaxing.", "Last, this hybrid relaxed the defect straight from each supplied structure. At +1 and 0 that gave the state that counts, whose gain on relaxing is from there.", "With r²SCAN, VASP also relaxed the states that are stable or nearly so in a larger supercell, of 280 atoms whose images lie 12.8 Å apart, and corrected them likewise. That changed their energies by −0.07 eV at +2, −0.37 eV at +1, −0.34 eV at 0, −0.47 eV at −1 and −0.58 eV at −2. HSE06 wasn't run in that cell, and its energies at those charges are given the same changes. A still larger cell might move a level by up to as much again, either way. Any other charge takes the change of the nearest one that was repeated.", "As the Fermi level rises through the gap, the defect's charge goes from +1 to 0, then −1, then −2. (+1/0) lies 2.53 eV above the valence-band top and 2.76 eV below the conduction-band bottom. (0/−1) lies 3.29 eV above the valence-band top and 2.00 eV below the conduction-band bottom. (−1/−2) lies 4.41 eV above the valence-band top and 0.89 eV below the conduction-band bottom.", "Counting from the valence-band top, the study from r²SCAN's energies, in the same gap, has (+1/0) at 2.63 eV; (0/−1) at 3.46 eV; (−1/−2) at 4.38 eV.", "At a charge of −2, with one unpaired electron and 62% of the atoms' spin on two C and one K, it has 4 C at 1.91 to 2.09 Å, where C had 4 C at 1.54 Å, and lies 0.3 Å off the site. At a charge of −1, it has 2 C at 1.75 Å, where C had 4 C at 1.54 Å (of which 2 C are now 2.14 Å away), and lies 0.5 Å off the site. At a charge of 0, with three unpaired electrons and 63% of the atoms' spin on four C and one K, it has 4 C at 1.98 to 2.02 Å, where C had 4 C at 1.54 Å. At a charge of +1, with two unpaired electrons and 65% of the atoms' spin on four C and one K, it has 4 C at 1.99 to 2.03 Å, where C had 4 C at 1.54 Å.", "The defect's own relaxation in HSE06 gained 0.01 eV at +3, 0.02 eV at +2, 0.15 eV at +1, 0.18 eV at 0, 0.39 eV at −1, 0.01 eV at −2 and 0.01 eV at −3.", "At a charge of +1 the defect can capture an electron from the conduction-band bottom, which frees 2.76 eV. The atoms then move, by 0.2 amu^½ Å in mass-weighted distance, and give 0.04 eV to phonons, so the emission peaks at 2.72 eV. They relax too little within the cell for the phonons' energy to be told from noise, but by a classical estimate the band is 0.11 eV wide at half its height at 300 K. As it came, that energy is 134 meV, for a Huang–Rhys factor of 0.3, which is only for information. The two states' parabolas cross 43.9 eV up, which is the classical barrier to capture without light. Any error in HSE06's gap passes into these energies. With so little relaxation the barrier can't be told from noise either. This hybrid's light, as it's calculated here, wasn't checked against measurement.", "HSE06 often makes so wide a gap too narrow, by a few tenths of an eV or, in the widest, by over 2 eV, so levels may lie further from one edge or both than is given, and one just inside the true gap may be missed."], "on DD-RSH-CAM": ["Our DFT code then relaxed the perfect cell and twelve of the defect's structures in DD-RSH-CAM, on the same lattice. The perfect cell's atoms hardly moved. The valence-band top is the perfect cell's highest level, moved by DD-RSH-CAM's step from its k-point to the true top, and the gap of 5.6 eV is DD-RSH-CAM's by our DFT code. DD-RSH-CAM's share of exact exchange falls from 100% at short range to 17% at long range, which is the inverse of the crystal's electronic permittivity, and is half way between at 0.3 Å.", "At each structure's end our DFT code searched for a lower electronic state, with the net spin free. The atoms were held in that search, so it can miss a state that is lower only once they have moved. At a charge of +1 the state that counts is that search's, with two unpaired electrons, and lies 0.08 eV below the state with two unpaired electrons from which the search began, which is part of its gain on relaxing. At a charge of 0 the state that counts is that search's, with three unpaired electrons, and lies 0.06 eV below the state with one unpaired electron from which the search began, which is part of its gain on relaxing.", "At a charge of −1 the defect was also relaxed from the structure and spin that it has in HSE06, which gave no clearly lower state that it holds tightly. Last, this hybrid relaxed the defect straight from each supplied structure. At +1 and 0 that gave the state that counts, whose gain on relaxing is from there.", "With r²SCAN, VASP also relaxed the states that are stable or nearly so in a larger supercell, of 280 atoms whose images lie 12.8 Å apart, and corrected them likewise. That changed their energies by −0.07 eV at +2, −0.37 eV at +1, −0.34 eV at 0, −0.47 eV at −1 and −0.58 eV at −2. DD-RSH-CAM wasn't run in that cell, and its energies at those charges are given the same changes. A still larger cell might move a level by up to as much again, either way. Any other charge takes the change of the nearest one that was repeated. An exception is a charge of −1, where DD-RSH-CAM's energy is changed by −0.40 eV instead. There the larger cell seems to have fallen into a lower form that DD-RSH-CAM's cell already has, and whose gain would otherwise count twice. Relaxed in r²SCAN from DD-RSH-CAM's structure, and corrected likewise, the first cell too ends below its earlier energy, by at least the part that is left out.", "As the Fermi level rises through the gap, the defect's charge goes from +1 to 0, then −1, then −2. (+1/0) lies 2.73 eV above the valence-band top and 2.83 eV below the conduction-band bottom. (0/−1) lies 3.59 eV above the valence-band top and 1.97 eV below the conduction-band bottom. (−1/−2) lies 4.50 eV above the valence-band top and 1.06 eV below the conduction-band bottom.", "Counting from the valence-band top, the study from r²SCAN's energies, in HSE06's gap of 5.3 eV, has (+1/0) at 2.63 eV; (0/−1) at 3.46 eV; (−1/−2) at 4.38 eV. That puts (+1/0) 2.67 eV, (0/−1) 1.83 eV and (−1/−2) 0.92 eV below HSE06's conduction-band bottom.", "At a charge of −2, with one unpaired electron and 63% of the atoms' spin on two C and one K, it has 4 C at 1.91 to 2.09 Å, where C had 4 C at 1.54 Å, and lies 0.3 Å off the site. At a charge of −1, with two unpaired electrons and 63% of the atoms' spin on three C and one K, it has 6 C at 1.95 to 2.35 Å, where C had 6 C at 1.54 to 2.52 Å, and lies 0.3 Å off the site. At a charge of 0, with three unpaired electrons and 63% of the atoms' spin on four C and one K, it has 4 C at 1.98 to 2.02 Å, where C had 4 C at 1.54 Å. At a charge of +1, with two unpaired electrons and 66% of the atoms' spin on four C and one K, it has 4 C at 1.99 to 2.03 Å, where C had 4 C at 1.54 Å.", "The defect's own relaxation in DD-RSH-CAM gained 0.02 eV at +3, 0.02 eV at +2, 0.15 eV at +1, 0.19 eV at 0, 0.11 eV at −1, 0.01 eV at −2 and 0.01 eV at −3.", "At a charge of +1 the defect can capture an electron from the conduction-band bottom, which frees 2.83 eV. The atoms then move, by 0.2 amu^½ Å in mass-weighted distance, and give 0.04 eV to phonons, so the emission peaks at 2.79 eV. They relax too little within the cell for the phonons' energy to be told from noise, but by a classical estimate the band is 0.11 eV wide at half its height at 300 K. As it came, that energy is 138 meV, for a Huang–Rhys factor of 0.3, which is only for information. The two states' parabolas cross 46.3 eV up, which is the classical barrier to capture without light. Any error in DD-RSH-CAM's gap passes into these energies. With so little relaxation the barrier can't be told from noise either. This hybrid's light, as it's calculated here, wasn't checked against measurement."]}, "run_times": ["HSE06 single point, with a search for lower states, in our DFT code, 2 runs (128 atoms): 159 to 193 s each on 8 vCPUs (AMD EPYC).", "HSE06 relaxation, with a search for lower states, in our DFT code, 3 runs (128 atoms): 114 to 1,753 s each on 8 vCPUs (AMD EPYC, Intel Xeon).", "HSE06 band edges of the host in our DFT code (2 atoms): 4 s on 16 vCPUs (AMD EPYC).", "HSE06 relaxation, with a search for lower states, in our DFT code, 9 runs (128 atoms): 15 to 31 s each on one H200.", "DD-RSH-CAM single point, with a search for lower states, in our DFT code, 2 runs (128 atoms): 202 to 257 s each on 8 vCPUs (AMD EPYC).", "DD-RSH-CAM relaxation, with a search for lower states, in our DFT code, 3 runs (128 atoms): 118 to 1,517 s each on 8 vCPUs (AMD EPYC).", "DD-RSH-CAM band edges of the host in our DFT code (2 atoms): 6 s on 16 vCPUs (AMD EPYC).", "DD-RSH-CAM relaxation, with a search for lower states, in our DFT code, 10 runs (128 atoms): 17 to 46 s each on one H200.", "HSE06 single point of a reference in our DFT code, 2 runs (1 to 4 atoms): 16 to 37 s each on 8 vCPUs (AMD EPYC, Intel Xeon).", "r²SCAN single point, with a search for lower states, in our DFT code, 5 runs (128 atoms): 28 to 111 s each on 8 vCPUs (AMD EPYC).", "r²SCAN single point of a reference in our DFT code, 2 runs (1 to 4 atoms): 4 to 6 s each on 8 vCPUs (AMD EPYC, Intel Xeon)."]}